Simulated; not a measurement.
{"material": "amorphous Si₅₄Al₂₈Ge₁₈ oxide", "family": "silicate glasses and oxynitrides", "design": {"base": "Si", "second": "Al", "second_percent": 28, "third": "Ge", "third_percent": 18, "fourth": null, "fourth_percent": 0, "nitrogen": 0}, "nominal_atomic_percent": {"Al": 9.79, "Ge": 6.29, "O": 65.03, "Si": 18.88}, "method": "One cell of this glass, which learned potentials quenched from the melt and DFT then relaxed. One cell's values scatter about the glass's. Springs kept the hot anions from pairing. So fast a quench leaves more disorder than a real glass has, and the composition may really crystallise or unmix. VASP then calculated the cells in r²SCAN+rVV10 at one k-point, without spin. A cell counts as relaxed if no force is over 0.15 eV/Å. A learned potential proposes how the ions follow a strain or a field, and directions in which it slides are pinned. That can leave one cell's modulus a fifth too high. The moduli are Voigt's averages, an upper bound. Neighbours are counted within 1.32 times the cation's usual distance to its three nearest anions, and their means are over the cations. The mean bond length averages each kind of bond's median. The formation energy is from the elements' crystals and molecules, whose runs had their own cutoff and k-meshes, with no correction. The electrons' responses are plain r²SCAN's. The spectrum is of independent electrons on a finer mesh, with the empty bands raised by HSE06's shift. Tauc's line is fitted where α is 30,000 to 200,000 per cm, and no gap is given where it ends well below the cells' lowest transitions. The index is at 633 nm, from ε∞ in a finite field, with that spectrum's dispersion.", "check_against_measurements": {"summary": "Against measurements on dense films and bulk glasses of oxides and oxynitrides, this method's mean error, and its root-mean-square error in a change, were: density 1% low and 5% (45 cases); Young's modulus 18% low and 21% (29 cases); index 1% high and 3% (34 cases); dielectric constant κ 3% low and 37% (76 cases); Tauc gap 13% low and 23% (31 cases, and 1 with no value). Over amorphous materials of all sorts, they were 1% high and 2% for 50 bond lengths, and 1% high and 13% for 53 coordination numbers. No formation energy or thermal conductivity was compared.", "properties": {"density": {"bar": "met", "least_change_taken_as_resolved": "12%"}, "Young's modulus": {"bar": "missed, with an error in a change of 21% (23% among films), against a bar of 11% and 64% for predicting no change", "least_change_taken_as_resolved": "26%"}, "refractive index": {"bar": "missed, with an error in a change of 4.1% among films, against a bar of 3.5% and 19% for predicting no change", "least_change_taken_as_resolved": "7%"}, "dielectric constant κ": {"bar": "missed, with an error in a change of 37% (45% among films), against a bar of 15% and 90% for predicting no change", "least_change_taken_as_resolved": "57%"}, "Tauc gap": {"bar": "missed, with an error in a change of 23%, against a bar of 9% and 39% for predicting no change", "least_change_taken_as_resolved": "26%"}, "mean bond length": {"bar": "missed, with an error in a change of 2.7% among films, against a bar of 2% and 22% for predicting no change", "least_change_taken_as_resolved": "4%"}, "mean coordination number": {"bar": "missed, with an error in a change of 13% (15% among films), against a bar of 10% and 69% for predicting no change", "least_change_taken_as_resolved": "17%"}}}, "atoms_in_the_cell": {"Al": 10, "Ge": 6, "O": 65, "Si": 19}, "density_g_per_cm3": 2.71, "youngs_modulus_gpa": 76.683, "mean_coordination": 4.114, "mean_bond_length_angstrom": 1.679, "formation_energy_ev_per_atom": -2.76, "static_dielectric_constant": 5.207, "refractive_index": 1.549, "tauc_gap_ev": 4.495, "bulk_modulus_gpa": 46.085, "shear_modulus_gpa": 31.359, "electronic_dielectric_constant": 2.368, "hse06_gap_between_levels_at_gamma_ev": 4.924, "failures": [], "structure_from_the_learned_potential": {"cubic_cell_side_angstrom": 11.218, "positions_angstrom": {"Al": [[2.398, 5.961, 9.255], [1.745, 1.819, 8.727], [7.131, 6.028, 1.523], [3.147, 8.499, 9.746], [8.969, 3.847, 5.815], [0.07, 7.473, 9.016], [10.007, 9.34, 2.52], [10.686, 9.131, 6.076], [6.135, 0.688, 7.238], [3.097, 9.042, 3.263]], "Ge": [[6.173, 3.131, 9.479], [6.259, 3.511, 3.541], [5.743, 6.451, 10.133], [9.387, 2.15, 9.924], [4.03, 11.018, 8.954], [4.658, 2.113, 1.008]], "O": [[9.591, 7.503, 9.248], [2.028, 5.236, 2.93], [2.747, 4.623, 10.262], [0.547, 5.706, 8.818], [4.194, 0.465, 1.233], [9.891, 1.882, 0.339], [9.328, 5.483, 4.944], [4.421, 9.323, 4.321], [6.715, 9.141, 5.501], [4.932, 4.811, 6.915], [9.987, 2.573, 5.417], [1.226, 9.977, 5.973], [6.382, 10.89, 3.475], [2.842, 6.245, 7.593], [8.332, 6.605, 2.883], [2.1, 7.725, 3.779], [6.105, 9.872, 1.036], [5.128, 2.24, 10.541], [0.502, 3.209, 3.455], [0.841, 5.788, 5.145], [10.595, 5.316, 2.423], [7.821, 0.751, 7.261], [8.266, 9.737, 8.778], [7.913, 3.918, 4.136], [2.91, 9.663, 8.283], [3.93, 9.964, 10.492], [5.552, 3.092, 5.074], [9.797, 10.395, 6.757], [3.419, 1.3, 8.488], [10.335, 4.781, 6.931], [10.414, 7.84, 1.724], [10.139, 3.587, 9.275], [8.266, 9.31, 2.567], [10.783, 9.546, 4.225], [7.708, 2.603, 9.996], [3.493, 5.904, 5.057], [0.433, 8.864, 7.967], [5.731, 6.288, 0.618], [2.027, 10.406, 3.369], [6.015, 4.857, 9.413], [10.368, 7.464, 6.249], [1.153, 3.243, 7.898], [7.528, 4.019, 6.735], [5.905, 2.523, 2.193], [9.651, 1.717, 2.951], [5.661, 10.886, 8.58], [0.436, 0.87, 4.564], [6.923, 6.466, 5.136], [1.72, 2.165, 10.425], [7.708, 7.569, 7.334], [6.379, 5.212, 2.97], [7.943, 0.463, 1.441], [5.336, 0.168, 5.819], [6.948, 7.643, 9.772], [5.772, 2.503, 7.765], [10.455, 10.793, 1.683], [1.043, 0.309, 8.186], [0.923, 4.011, 0.884], [8.646, 5.907, 0.642], [5.081, 7.386, 6.696], [3.641, 9.035, 1.594], [1.676, 7.582, 9.891], [4.147, 7.07, 9.71], [9.702, 0.712, 9.023], [3.3, 3.138, 1.188]], "Si": [[10.731, 2.099, 4.093], [9.666, 6.449, 1.782], [6.596, 7.686, 6.174], [7.198, 10.418, 2.153], [2.139, 6.21, 4.217], [7.834, 5.645, 4.116], [8.173, 8.121, 8.799], [9.523, 0.877, 1.565], [1.395, 10.11, 7.634], [0.727, 4.416, 2.422], [0.881, 10.583, 4.403], [4.523, 10.138, 0.891], [2.175, 3.469, 0.013], [11.203, 4.252, 8.27], [4.046, 6.124, 6.564], [5.981, 3.682, 6.564], [8.898, 10.995, 7.931], [5.664, 10.199, 4.777], [10.633, 5.99, 5.801]]}}, "structure_relaxed_by_dft": {"cubic_cell_side_angstrom": 11.177, "positions_angstrom": {"Al": [[2.396, 5.96, 9.235], [1.734, 1.812, 8.679], [7.088, 6.017, 1.527], [3.138, 8.477, 9.721], [8.924, 3.829, 5.809], [0.072, 7.462, 9.003], [9.991, 9.297, 2.496], [10.655, 9.1, 6.04], [6.127, 0.7, 7.199], [3.089, 8.992, 3.232]], "Ge": [[6.147, 3.105, 9.462], [6.231, 3.476, 3.544], [5.725, 6.436, 10.106], [9.362, 2.151, 9.906], [4.032, 10.995, 8.912], [4.621, 2.084, 1.02]], "O": [[9.559, 7.511, 9.252], [2.01, 5.217, 2.91], [2.75, 4.594, 10.203], [0.542, 5.703, 8.803], [4.162, 0.435, 1.27], [9.88, 1.899, 0.36], [9.287, 5.448, 4.92], [4.43, 9.289, 4.261], [6.707, 9.117, 5.481], [4.892, 4.806, 6.938], [9.964, 2.567, 5.423], [1.247, 9.926, 5.925], [6.39, 10.87, 3.453], [2.799, 6.26, 7.564], [8.302, 6.586, 2.87], [2.083, 7.7, 3.779], [6.082, 9.819, 1.025], [5.083, 2.202, 10.507], [0.5, 3.171, 3.417], [0.835, 5.754, 5.135], [10.532, 5.279, 2.422], [7.813, 0.793, 7.217], [8.239, 9.735, 8.733], [7.883, 3.876, 4.14], [2.917, 9.618, 8.252], [3.932, 9.935, 10.447], [5.504, 3.089, 5.08], [9.784, 10.381, 6.712], [3.414, 1.314, 8.43], [10.282, 4.773, 6.919], [10.395, 7.798, 1.697], [10.083, 3.605, 9.264], [8.253, 9.268, 2.542], [10.756, 9.502, 4.188], [7.665, 2.529, 9.982], [3.487, 5.875, 5.039], [0.436, 8.814, 7.905], [5.678, 6.27, 0.637], [2.04, 10.37, 3.325], [6.032, 4.837, 9.403], [10.295, 7.447, 6.198], [1.136, 3.238, 7.868], [7.49, 4.013, 6.739], [5.893, 2.502, 2.177], [9.593, 1.675, 2.971], [5.664, 10.847, 8.533], [0.446, 0.858, 4.555], [6.888, 6.441, 5.125], [1.707, 2.138, 10.381], [7.674, 7.539, 7.332], [6.363, 5.181, 2.967], [7.926, 0.449, 1.393], [5.315, 0.178, 5.785], [6.908, 7.662, 9.768], [5.741, 2.489, 7.749], [10.443, 10.75, 1.661], [1.054, 0.297, 8.136], [0.905, 4.016, 0.851], [8.59, 5.881, 0.622], [5.054, 7.382, 6.68], [3.61, 8.956, 1.558], [1.661, 7.578, 9.883], [4.117, 7.036, 9.674], [9.706, 0.728, 8.984], [3.264, 3.116, 1.196]], "Si": [[10.688, 2.082, 4.092], [9.624, 6.415, 1.758], [6.575, 7.662, 6.162], [7.183, 10.374, 2.125], [2.129, 6.177, 4.205], [7.794, 5.615, 4.099], [8.139, 8.117, 8.786], [9.499, 0.872, 1.56], [1.411, 10.058, 7.585], [0.713, 4.391, 2.397], [0.895, 10.537, 4.364], [4.499, 10.079, 0.886], [2.163, 3.45, 0.0], [11.152, 4.254, 8.253], [4.018, 6.12, 6.552], [5.938, 3.682, 6.564], [8.887, 10.986, 7.888], [5.663, 10.17, 4.745], [10.582, 5.969, 5.779]]}}, "run_times": ["melt and quench on the learned potential PET-MAD-S 1.6 (with VASP's single points, to correct its pressure), 6 runs (100 to 103 atoms): 5,729 to 6,332 s each on 4 vCPUs (AMD EPYC, Intel Xeon).", "r²SCAN+rVV10 relaxation in VASP, 6 runs (100 to 103 atoms): 476 to 1,027 s each on 16 vCPUs (AMD EPYC, Intel Xeon).", "r²SCAN response to a field in VASP, 4 runs (100 to 103 atoms): 1,448 to 2,061 s each on 16 vCPUs (AMD EPYC, Intel Xeon).", "r²SCAN+rVV10 force constants in VASP, 4 runs (100 to 103 atoms): 799 to 1,580 s each on 16 vCPUs (AMD EPYC).", "r²SCAN+rVV10 elastic constants in VASP, 6 runs (100 to 103 atoms): 1,508 to 4,132 s each on 16 vCPUs (AMD EPYC, Intel Xeon).", "HSE06 levels in VASP, 4 runs (100 to 103 atoms): 145 to 258 s each on 16 vCPUs (AMD EPYC, Intel Xeon).", "r²SCAN optical spectrum in VASP, 4 runs (100 to 103 atoms): 367 to 775 s each on 16 vCPUs (AMD EPYC).", "r²SCAN response to a field in VASP (again, by damped steps, as the Born charges had missed their sum rule) (100 atoms): 2,819 s on 16 vCPUs (AMD EPYC)."]}